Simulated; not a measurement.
{"formula": "Ti5Pd4In", "space_group": "Pmmm", "property": "a calculation that gave no result", "of": {"calculation": "magnetocrystalline anisotropy", "settings": {"functional": "r2SCAN", "self-consistent": false}}, "method": {"name": "magnetocrystalline anisotropy, for the crystal as relaxed in r²SCAN", "program": "dft"}, "notes": ["The remaining notes are on the crystal's structure and ground state.", "r²SCAN can give a metal moments that are too large, or that the real one lacks, and can choose the wrong order."], "caution": "The crystal's structure or ground state is in some doubt; see the notes after the results.", "structure": {"cell": {"a": 2.875, "b": 3.903, "c": 14.407}, "sites": [["Ti", "1a", 0, 0, 0], ["Ti", "2q", 0, 0, 0.1954], ["Ti", "2q", 0, 0, 0.3873], ["Pd", "2t", 0.5, 0.5, 0.0973], ["Pd", "2t", 0.5, 0.5, 0.2935], ["In", "1h", 0.5, 0.5, 0.5]], "relaxed_in": "r²SCAN", "starting_structure": "a calculated one from the Alexandria database"}, "ground_state": {"method": "r²SCAN", "program": "dft", "energy_above_hull_meV_per_atom": 52, "magnetic_order": "antiferromagnetic", "kind_of_order_is_decided_in_this_method": false}, "notes_on_the_results": {"notes": ["The anisotropy is not settled, since the spins' response to spin–orbit coupling could not be solved.", "The remaining notes are on the crystal's structure and ground state.", "The magnetic order is undecided, since the lowest states are too close to rank with confidence."]}, "run_times": {"this_calculation": ["r²SCAN single point with force-theorem magnetic anisotropy, stopped by an error (20 atoms, 132 k-points, spin-polarised): 70 s on 16 vCPUs (AMD EPYC)."]}}